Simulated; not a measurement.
{"formula": "Ho3Ir3Ga8", "space_group": "Immm", "property": "optical response and colour of a metal", "method": {"name": "r²SCAN", "program": "our DFT code", "known_error": "In our tests on 21 metals, its reflectance near 633 nm missed the measured one by 4 percentage points in the median, but by 19 to 28 in copper, TiN and AuAl₂, and in an earlier test by 38 in VN."}, "notes": ["The spectrum is that of independent particles, without local fields or spin–orbit coupling. The free electrons' damping isn't calculated, but taken as 0.1 eV. The transitions between bands are smeared by 0.1 eV, and their lifetimes, which would smooth peaks and dips, are left out.", "A reflectance is a flat surface's at normal incidence, and the colour is that of its mirror reflection in daylight. They and ε are means over polarisations. The film is free-standing and has that mean ε, and the sunlight is AM1.5G. The sphere is far smaller than the wavelength, and a value for a range is a mean over photon energy.", "The 4f electrons of Ho are held in the core, so every transition from or to them is missing.", "The lowest plasmon is taken as the first energy at which ε₁ rises through zero with an ε₂ under 2, or under 5 if that zero is sharp. The strongest peak of energy loss can lie far higher. Over 8 eV ε₁ often grazes zero, so the plasmon can be many eV wide, and another zero could have counted. Its energy hasn't been tested against measurement.", "The remaining notes are on the crystal's structure and ground state.", "Ho is calculated as trivalent, with its 4f electrons held in the core, so their moment and levels are left out. Its PAW file is pslibrary's, regenerated with an added f projector that was set by agreement with VASP.", "The ground state's values with spin–orbit coupling are our DFT code's without it, plus the changes that VASP finds in r²SCAN, since our DFT code can't add it with our PAW files that hold 4f electrons in the core."], "structure": {"cell": {"a": 4.157, "b": 9.734, "c": 12.258}, "sites": [["Ho", "2a", 0, 0, 0], ["Ho", "4i", 0, 0, 0.3312], ["Ir", "2d", 0.5, 0, 0.5], ["Ir", "4h", 0, 0.2222, 0.5], ["Ga", "8l", 0, 0.2843, 0.1234], ["Ga", "8l", 0, 0.3707, 0.3296]], "relaxed_in": "r²SCAN", "starting_structure": "a calculated one from the Materials Project"}, "values": {"unscreened_plasma_energy_of_free_electrons_eV": 2.99, "least_unscreened_plasma_energy_over_polarisations_eV": 2.23, "polarisation_of_plasmon_and_onset": "along b", "lowest_plasmon_eV": 14.64, "interband_onset_eV": null, "reflectance_percent": {"450 nm": 48, "550 nm": 51, "633 nm": 49, "650 nm": 49}, "permittivity_at_633_nm": {"ε1": 6.7, "ε2": 20}, "interband_ε2": {"0.5 eV": 57, "0.75 eV": 33, "1 eV": 34, "1.25 eV": 26, "1.5 eV": 19, "2 eV": 20, "3 eV": 18, "5 eV": 9.6}, "colour_CIELAB": {"L*": 76, "a*": -1, "b*": 2, "C*": 2}, "sunlight_absorbed_by_an_opaque_piece_percent": 46, "daylight_through_a_10_nm_film_percent": 23, "width_of_hyperbolic_range_eV": 0.0, "absorption_of_a_small_sphere_in_water_um2_per_um3": {"400 to 700 nm": 12, "700 to 1350 nm": 5.6}, "mean_interband_ε2_from_800_to_2500_nm": 31}, "ground_state": {"method": "r²SCAN", "program": "our DFT code", "energy_above_hull_meV_per_atom": 60, "magnetic_order_without_4f_moments": "none"}, "notes_on_the_results": {"notes": ["The free electrons' plasma energy is 2.99 eV (3.3 along a, 3.3 along b and 2.2 along c). The plasmon is given for light polarised along b, where the crystal conducts best. That polarisation's ε₁ first rises through zero at 1.69 eV, but with an ε₂ of 16 that is too damped to count as a plasmon. The lowest zero that is sharp, or has little loss, is the plasmon at 14.64 eV.", "For light polarised along b, the ε₂ of the transitions between bands is already over 1 at 0.3 eV, the lowest energy that is looked at, so no onset is given. A clear window, in which it stays under 1 just above the plasmon, is looked for only where the plasmon lies under 5 eV.", "At 633 nm, depending on the polarisation, it reflects 52% along a, 47% along b and 48% along c, a contrast of 5 points.", "The absorption of a small sphere of it in water has no strong, clear peak between 0.5 and 5 eV, but rises to 54 μm² per μm³ by 5 eV. The sphere's plasmon needs ε₁ near −3.5 and a small ε₂.", "From 0.45 eV to 1.68 eV, ε₁ is negative for one polarisation and positive for another, and that is the widest of several such stretches. But to count as hyperbolic it has to be larger in size than ε₂ in both, and no such range is 0.05 eV wide. Within that stretch it comes nearest at 0.72 eV, where ε is −0.24 + 26i along a, −34 + 44i along b and 20 + 39i along c."]}, "run_times": {"this_property": ["Our DFT code, r²SCAN single point with independent-particle optics (14 atoms, 288 k-points, 144-point k-mesh for the optics, 199 bands, k·p interpolation between the k-points): 2.8 min on 4 vCPUs (AMD EPYC)."]}}